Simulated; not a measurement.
{"formula": "LiCrMo2O8", "space_group": "P-1", "property": "effective masses", "method": {"name": "r²SCAN+U without spin–orbit coupling or phonons, as the bare bands' conductivity masses, averaged over each edge's carriers at 300 K", "program": "The DFT code and BoltzTraP2 26.3.1"}, "notes": ["A carrier's mass is the harmonic mean over directions.", "The distance to the next band is the least at one k-point, among the states within 0.1 eV of the edge.", "The moments are held in their order, which a real crystal may have lost at 300 K. Another order, even of nearly the same energy, can halve or double a heavy mass.", "Values are capped at 50 mₑ. A heavier mass is only rough, and the interpolation's noise can make it far too light.", "These masses can depend strongly on the U, and with the same U two codes differed by a quarter in one of our tests. Real carriers in such a crystal may hop as small polarons, which are left out.", "The remaining notes are on the crystal's structure and ground state.", "In our tests on oxides, the gap in r²SCAN with a U missed measured ones by 0.5 eV on average, and was about as often too wide as too narrow.", "r²SCAN+U can choose the wrong magnetic order, or give one to a crystal that really has none."], "caution": "Some of these results are doubtful; see the notes after them.", "structure": {"cell": {"a": 6.704, "b": 7.147, "c": 7.251, "alpha": 91.08, "beta": 110.11, "gamma": 105.51}, "sites": [["Li", "2i", 0.2268, 0.0495, 0.2443], ["Cr", "2i", 0.4088, 0.6006, 0.8231], ["Mo", "2i", 0.176, 0.5313, 0.2815], ["Mo", "2i", 0.3315, 0.0747, 0.7834], ["O", "2i", 0.0936, 0.9821, 0.8327], ["O", "2i", 0.1167, 0.5529, 0.8502], ["O", "2i", 0.2402, 0.5346, 0.5389], ["O", "2i", 0.2493, 0.0755, 0.5329], ["O", "2i", 0.282, 0.7714, 0.2427], ["O", "2i", 0.3087, 0.3657, 0.2194], ["O", "2i", 0.4234, 0.3393, 0.8887], ["O", "2i", 0.4802, 0.8863, 0.8405]], "relaxed_in": "r²SCAN+U (U = 1 eV on Cr and 2.7 eV on Mo)", "starting_structure": "a calculated one from the Materials Project"}, "values": {"electron_mass_mₑ": 5.3, "electron_masses_by_direction_mₑ": {"at 4° from a": 2.7, "at 6° from the normal to the ab plane": 6.0, "at 3° from the normal to the ac plane": 27}, "electron_density_of_states_mass_mₑ": 6.4, "effective_density_of_conduction_states_at_300_K_per_cm3": 4e+20, "distance_to_the_next_conduction_band_of_its_spin_eV": 0.07, "hole_mass_mₑ": "over 50", "hole_masses_by_direction_mₑ": {"at 4° from [101]": 26, "at 19° from [110]": "over 50", "at 7° from [1−1−1]": "over 50"}, "hole_density_of_states_mass_mₑ": 15, "effective_density_of_valence_states_at_300_K_per_cm3": 1.5e+21, "distance_to_the_next_valence_band_of_its_spin_eV": 0.06}, "ground_state": {"method": "r²SCAN+U", "program": "dft", "energy_above_hull_meV_per_atom": 0, "magnetic_order": "antiferromagnetic"}, "notes_on_the_results": {"notes": ["Holes: 26.0 mₑ at 4° from [101], 77 at 19° from [110] and 190 at 7° from [1−1−1], with a harmonic mean of 53. Their density-of-states mass, with all bands and valleys, is 15.5 mₑ. At the edge's own wavevector, the next band of its spin lies 0.10 eV lower. Among the states within 0.1 eV of the edge, that vertical distance falls to about 0.06 eV.", "The magnetic cell is twice as large as the crystal's primitive cell. That folds the bands, so the next band can be the same one, brought from another wavevector."], "on_the_method": {"known_error": "We have no test on magnets or on bands as narrow as its electrons' and holes', whose masses depend strongly on the functional and the U, and whose real carriers often hop as small polarons."}}, "run_times": {"this_property": ["r²SCAN+U single point with band energies, 9 runs (48 atoms, 75 k-points, spin-polarised): from 47 s (bands at 1 k-point) to 2.9 min (bands at 149 k-points) on 16 vCPUs (AMD EPYC), summing to 21 min.", "BoltzTraP2, band interpolation and Boltzmann transport (48 atoms, 24 bands, 453 irreducible k-points): 14 s on 4 vCPUs (Intel Xeon).", "Together these used 5.6 vCPU-hours."]}}